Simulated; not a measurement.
{"formula": "Cs2SrNpO6", "space_group": "Fm-3m", "property": "magnetic ground state among collinear orders", "method": {"name": "r²SCAN", "program": "dft", "known_error": "On oxides and halides that come out as metals without a U in our tests, it told rightly whether a magnet has a net moment or is an antiferromagnet in 25 of 44, and gave moments to 32 of 38 that have no magnetic order."}, "notes": ["The moments are spins alone, and a site's is that within a sphere whose radius is about 0.4 of its atom's shortest bond.", "The values with spin–orbit coupling rest on a further run, with no atom moved and the spins started along c. All the others leave it out.", "Without a U, r²SCAN can turn an insulating oxide or halide with moments into a metal.", "r²SCAN can give a metal moments that are too large, or that the real one lacks, and can choose the wrong order."], "caution": "Some of these results are doubtful; see the notes after them.", "structure": {"cell": {"a": 9.04}, "sites": [["Cs", "8c", 0.25, 0.25, 0.25], ["Sr", "4a", 0, 0, 0], ["Np", "4b", 0.5, 0.5, 0.5], ["O", "24e", 0.2795, 0, 0]], "relaxed_in": "r²SCAN", "starting_structure": "a calculated one from the Alexandria database"}, "values": {"magnetic_order": "ferromagnetic", "kind_of_order_is_decided_in_this_method": false, "net_moment_μB_per_formula_unit": 1.0, "magnetisation_T": 0.063, "site_moments_μB": {"O": 0.15}, "spin_polarisation_at_fermi_level_percent": -100, "whole_band_gap_of_the_insulating_spin_eV": 1.58, "with_spin_orbit": {"sizes_of_spin_moments_μB": {"O": 0.11}, "net_spin_moment_μB_per_formula_unit": 0.78}, "without_it_on_the_same_k_points": {"sizes_of_spin_moments_μB": {"O": 0.15}, "net_spin_moment_μB_per_formula_unit": 1.0}, "list_of_orders": [{"order": "parallel spins", "energy_meV_per_magnetic_atom": 0}, {"order": "spins opposed in 2/3 of the O–O pairs at 3.57 Å (0.2 μB on only 2/3 of the O)", "energy_meV_per_magnetic_atom": 2.0}, {"order": "no moments", "energy_meV_per_magnetic_atom": 10.7}]}, "ground_state": {"method": "r²SCAN", "program": "dft", "energy_above_hull_meV_per_atom": 95}, "notes_on_the_results": {"notes": ["By their coarse meshes of k-points, the list's energies can be several meV off.", "The polarisation is averaged over about 0.1 eV, and is negative since it favours the minority spin.", "The magnetic order is undecided, since the lowest states are too close to rank with confidence. One of them has opposed spins and no net moment, and the values are for another.", "No state is clearly lower than this one, of those found from 11 collinear starts. The list's distances and energies, per O, are from rougher runs with fewer k-points, on the structure relaxed from parallel spins. With the two compared states relaxed and with the full k-points, the best other state lies 1.7 meV per O higher. One rougher run, whose opposed spins are slight within the atomic spheres, ended 2.0 meV per O above parallel spins, and isn't counted among the other states.", "It is a half-metal, with its gap in the majority spin.", "Spin–orbit coupling takes the ground state's density of states at the Fermi level from 1.06 to 0.79 per eV per atom. So large a change may come from a sharp peak, and is then unreliable."]}}